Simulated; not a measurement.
{"formula": "SrCa5S6", "space_group": "C2/m", "property": "point defect", "of": {"defect": "interstitial Ca"}, "method": {"name": "HSE06 supercell at one k-point, with the atoms held where r²SCAN left them after a search in PBEsol, and corrected for its size", "program": "VASP 6.6.1, with our DFT code for the band gap and the permittivities, and pydefect 0.10.1 for the correction"}, "notes": ["Charges from +2 to 0 were calculated, in a supercell of 48 atoms whose images lie 10.8 Å apart. There, at one mean-value k-point, away from Γ, VASP relaxed seven defect structures with PBEsol, and then, with r²SCAN, the best at each charge that the defect held. A relaxation stops, often at its first step in the second functional, once it is predicted to gain under 4 meV more in the first or 8 meV in the second, and that gain is counted. One that runs out of steps may have up to 50 meV left. The size correction (after Kumagai and Oba) uses a static permittivity of 11.0.", "Only its likeliest places were calculated, so a lower one may have been missed. Only the nearest neighbours are listed, so longer bonds may be left out.", "The remaining notes are on the crystal's structure and ground state.", "The gap in r²SCAN is typically 20 to 30% too narrow, by our tests."], "caution": "Some of these results are doubtful; see the notes after them.", "structure": {"cell": {"a": 7.053, "b": 12.215, "c": 7.05, "beta": 109.49}, "sites": [["Sr", "2a", 0, 0, 0], ["Ca", "2d", 0, 0.5, 0.5], ["Ca", "4g", 0, 0.3331, 0], ["Ca", "4h", 0, 0.1664, 0.5], ["S", "4i", 0.2561, 0, 0.7447], ["S", "8j", 0.2446, 0.3294, 0.746]], "relaxed_in": "r²SCAN", "starting_structure": "a calculated one from the Alexandria database"}, "values": {"host_band_gap_eV": 3.42, "stable_charges": [2, 1, 0], "further_charges_may_be_stable": true, "transition_levels": [{"charges": "+2/+1", "above_valence_band_eV": null, "below_conduction_band_eV": null}, {"charges": "+1/0", "above_valence_band_eV": null, "below_conduction_band_eV": null}]}, "ground_state": {"method": "r²SCAN", "program": "our DFT code", "energy_above_hull_meV_per_atom": 10, "magnetic_order": "none"}, "notes_on_the_results": {"notes": ["VASP then ran HSE06 on four of the defect's structures and on the perfect cell, with the atoms held. Those are the states that were stable in r²SCAN or might become so, and the hybrid hasn't tested any other charge. The valence-band top is the perfect cell's highest level, moved by r²SCAN's step from its k-point to the true top, and the gap of 3.4 eV is HSE06's by our DFT code.", "A carrier is widely spread in the hybrid. In so small a cell its exchange with itself and the size correction then make its level too deep, so that isn't settled.", "As the Fermi level rises through the gap, the defect's charge goes from +2 to +1, then 0. (+2/+1) isn't settled, and came out 3.13 eV above the valence-band top and 0.29 eV below the conduction-band bottom. (+1/0) isn't settled: at a charge of 0, a further electron may well be held like the one before it, but this method can't show by how much. It isn't known whether the defect can turn negative.", "Counting from the valence-band top, the study from r²SCAN's energies, in the same gap, has (+2/+1) shallow, about 0.19 eV from the conduction-band bottom by a hydrogen-like model; (+1/0) shallow, about 0.048 eV from the conduction-band bottom by a hydrogen-like model.", "At a charge of +2, it has 4 S at 2.54 Å and 4 Ca at 2.93 to 2.96 Å. At a charge of +1, with one unpaired electron, it has 4 S at 2.53 Å and 4 Ca at 2.95 to 2.98 Å.", "At a charge of +1 a carrier has a wide orbital, which in so small a cell gains up to 0.11 eV too much by exchange with itself, so it may be bound that much less.", "These further numbers aren't settled. By HSE06's own states, at +2, +1 and 0, (+1/0) lies 0.22 eV inside the conduction band. The energy of so spread an electron depends on the cell. At its one k-point, the perfect crystal's lowest empty level lies 0.45 eV above the conduction-band bottom, and the electron gains up to 0.11 eV by exchange with itself.", "HSE06 often makes so wide a gap too narrow, by a few tenths of an eV or, in the widest, by over 2 eV, so levels may lie further from one edge or both than is given, and one just inside the true gap may be missed."], "on_the_method": {"known_error": "This sort of defect wasn't checked systematically, but donors' levels deeper than 0.1 eV were 0.3 eV from measured ones on average, and anion vacancies' 0.5 eV."}}, "run_times": {"this_property": ["Our DFT code, r²SCAN single point (12 atoms, 36 k-points): 7 s on 4 vCPUs (AMD EPYC).", "Our DFT code, HSE06 single point with band energies (12 atoms, 36 k-points, bands at 1 k-point): 30 s on 16 vCPUs (AMD EPYC).", "Our DFT code, r²SCAN single point with band energies (12 atoms, 4×4×4 k-mesh, bands at 4 k-points): 8 s on 4 vCPUs (AMD EPYC).", "Our DFT code, r²SCAN DFPT Γ-point phonons, permittivity and Born charges with their ground state (12 atoms, 36 k-points, further k-points of its own for the field's response): 26 s on 16 vCPUs (AMD EPYC).", "pydefect, finite-size charge corrections, 10 runs: 2 to 4 s each on 4 vCPUs, summing to 28 s.", "Its runs, timed or not, include those on the perfect crystal, and the semilocal search for the defect's structures."]}}